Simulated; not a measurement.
{"formula": "Sc2Ru3Sn5", "space_group": "I-43m", "property": "optical response and colour of a metal", "method": {"name": "r²SCAN", "program": "dft", "known_error": "In our tests on 21 metals, its reflectance near 633 nm missed the measured one by 4 percentage points in the median, but by 19 to 28 in copper, TiN and AuAl₂, and in an earlier test by 38 in VN."}, "notes": ["The spectrum is that of independent particles, without local fields or spin–orbit coupling. The free electrons' damping isn't calculated, but taken as 0.1 eV. The transitions between bands are smeared by 0.1 eV, and their lifetimes, which would smooth peaks and dips, are left out.", "A reflectance is a flat surface's at normal incidence, and the colour is that of its mirror reflection in daylight. They and ε are means over polarisations. The film is free-standing and has that mean ε, and the sunlight is AM1.5G. The sphere is far smaller than the wavelength, and a value for a range is a mean over photon energy.", "The lowest plasmon is taken as the first energy at which ε₁ rises through zero with an ε₂ under 2, or under 5 if that zero is sharp. The strongest peak of energy loss can lie far higher. Over 8 eV ε₁ often grazes zero, so the plasmon can be many eV wide, and another zero could have counted. Its energy hasn't been tested against measurement."], "structure": {"cell": {"a": 9.323}, "sites": [["Sc", "8c", 0.1877, 0.1877, 0.1877], ["Ru", "12e", 0.3448, 0, 0], ["Sn", "8c", 0.3738, 0.3738, 0.3738], ["Sn", "12d", 0.25, 0.5, 0]], "relaxed_in": "r²SCAN", "starting_structure": "a guess, made by putting other elements into another crystal's structure, and relaxing or resizing it with learned potentials"}, "values": {"unscreened_plasma_energy_of_free_electrons_eV": 2.62, "lowest_plasmon_eV": 15.25, "interband_onset_eV": null, "reflectance_percent": {"450 nm": 49, "550 nm": 52, "633 nm": 47, "650 nm": 48}, "permittivity_at_633_nm": {"ε1": 14, "ε2": 18}, "interband_ε2": {"0.5 eV": 23, "0.75 eV": 15, "1 eV": 13, "1.25 eV": 11, "1.5 eV": 14, "2 eV": 17, "3 eV": 19, "5 eV": 11}, "colour_CIELAB": {"L*": 77, "a*": -5, "b*": 1, "C*": 5}, "sunlight_absorbed_by_an_opaque_piece_percent": 52, "daylight_through_a_10_nm_film_percent": 19, "absorption_of_a_small_sphere_in_water_um2_per_um3": {"400 to 700 nm": 9.4, "700 to 1350 nm": 3.5}, "mean_interband_ε2_from_800_to_2500_nm": 14}, "ground_state": {"method": "r²SCAN", "program": "dft", "energy_above_hull_meV_per_atom": 36, "magnetic_order": "none"}, "notes_on_the_results": {"notes": ["The mean ε₁ first rises through zero at 0.63 eV, but with an ε₂ of 17 that is too damped to count as a plasmon. The lowest zero that is sharp, or has little loss, is the plasmon at 15.25 eV.", "Up to 8 eV, the mean ε₂ of the transitions between bands has a local peak of 27 at 2.4 eV. It is already over 1 at 0.3 eV, the lowest energy that is looked at, so no onset is given. A clear window, in which it stays under 1 just above the plasmon, is looked for only where the plasmon lies under 5 eV.", "The absorption of a small sphere of it in water has no strong, clear peak between 0.5 and 5 eV, but rises to 48 μm² per μm³ by 5 eV. The sphere's plasmon needs ε₁ near −3.5 and a small ε₂."]}, "run_times": {"this_property": ["r²SCAN single point with independent-particle optics (20 atoms, 6×6×6 k-mesh, 307 bands, k·p interpolation between the k-points): 5.8 min on 4 vCPUs (Intel Xeon)."]}}